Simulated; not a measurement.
{"property": "hyperfine couplings of a paramagnetic defect, as ESR and ENDOR would see them", "host": "β-Si₃N₄", "formula": "Si3N4", "defect": "an interstitial N", "symbol": "N_i", "charge": 0, "spin_S": "1/2", "method": "Every coupling is calculated by DFT, and not measured, in the plane-wave PAW program VASP 6.6.1 (a patched build), with the tensors as in Szász, Hornos, Marsman and Gali (Phys. Rev. B 88, 075202). Each is under its method's name: the screened hybrid HSE06; DD-PBE0, an unscreened hybrid with a share of 1/ε∞ = 0.248 of exact exchange (with ε∞ from r²SCAN in our DFT code); the meta-GGA r²SCAN; or the GGA PBEsol. With less exact exchange a trapped carrier tends to spread further. The cell has 168 sites, on r²SCAN's lattice from our DFT code, with the Γ point alone, a cutoff of 400 eV and the PAW files N and Si_GW. The starting structure and the spin came from an earlier search over sites, shapes and spins, in r²SCAN and HSE06 in our DFT code. HSE06 relaxed it at that spin, aiming at forces under 0.05 eV/Å. Each method was then made self-consistent at that one structure and spin, from HSE06's orbitals. The contact term includes VASP's perturbative term for the core's polarisation at N, which VASP finds with a GGA's potential in every method. It leaves out the frozen core's polarisation at Si. The calculation is scalar-relativistic, with no spin–orbit coupling, and so has no g shift and no orbital term. It has no vibrations either. Nuclear spins, moments and abundances are from EasySpin's table, after Stone (IAEA INDC(NDS)-0658 and 0650).", "lab_check": "For nuclei other than transition-metal guests' own, the method passed its check against 73 measured couplings of 45 centres: HSE06's median error in a coupling's size was 7%, with 65 within 30%. DD-PBE0's was 7%, r²SCAN's 10% and PBEsol's 19%. HSE06's median error in 16 measured quadrupole couplings' sizes was 8%, and 58 of 71 centres had the point group of their source's model. Signs weren't checked, and many of the measured values were read from abstracts or from others' tables. Another 8 measured centres have no finished calculation.", "known_error": "In tests in HSE06 on a few centres, the largest coupling of the atom with the most spin changed by up to 7% in a cell twice as large (5 centres, in SiC, AlN, Si₃N₄ and HfO₂), by up to 3% with a higher cutoff and finer grids (9 centres), and by under 1% when relaxed further (10). In the first two of those tests, weaker couplings changed by up to 11% and 6%. All of those were at the Γ point. For five more centres in smaller cells of InGaZnO₄, In₂O₃ and ZnO, three of them at a mean-value point, the higher cutoff and finer grids changed none by over 4%. In narrower gaps the spin reaches further, and the errors are larger: for Se⁺ in Si, in PBEsol, 512 sites on a mesh changed the nearest Si's coupling by about 20%, and a weaker one by over a factor of two. Each PAW file was tested on a few small radicals or free ions, against all-electron X2C in PySCF in the same functional, with the coupling's operator by our own code. Each isotope below has VASP's error in a for the worst test with s-like spin, and for the worst with pure p or d spin, whose a comes from polarisation alone, where there was such a test. Those errors are percentages of the all-electron HSE06 value, and a positive one lies on the side away from zero. With p or d spin, much of r²SCAN's and PBEsol's difference from HSE06 in a is this error in the core's treatment, so b and the atoms' spins compare the functionals more fairly. The field gradients weren't tested in that way. Quadrupole couplings of B, Zn, Ga, Ge and In may be somewhat off. Searching 47 defects again, with three times the random moves, found a state that was over 0.1 eV lower at 5 of their 154 stable charges (3%), all in oxides.", "definitions": "Couplings are for H = S·A·I, with the state's whole spin S, and include the sign of the isotope's magnetic moment. The isotropic part a is the contact term. The axial part b is half of the dipolar principal value of largest size, so an axial tensor has a + 2b along its axis and a − b across it. At g = 2, 28.0 MHz splits a line by 1 mT. Vzz is the electric field gradient's principal value of largest size, and η is |Vxx − Vyy|/|Vzz|. In the methods other than HSE06, b and Vzz are from the principal values whose axes lie nearest to HSE06's. An atom's spin is the net spin, in electrons, of all the space that is nearer to it than to any other atom, so a vacancy's is shared among its neighbours. The parts by angular momentum are those within its PAW sphere, which misses much of a diffuse orbital and can take in some of a neighbour's. Places are in Å from the defect's middle. They and the axes are in the Cartesian frame of the primitive cell below. A small v is a vacancy.", "structure_in_HSE06": {"in_words": "One N lies 0.79 Å from a 3-fold site of N, with 1 N at 1.31 Å and 2 Si at 1.68 to 1.83 Å. Of the host's other atoms, these have drawn apart: Si–N from 1.73 to 2.73 Å.", "atoms_as_element_x_y_z_spin": ["N -0.27 0.60 0.00 0.46", "N 0.27 -0.60 0.00 0.38", "Si 0.40 2.14 0.00 0.03", "Si -1.46 -0.79 0.00 0.00", "N -1.16 2.82 0.00 0.01"]}, "spin_on_all_atoms_by_element": {"HSE06": {"N": 0.94, "Si": 0.06}, "DD-PBE0": {"N": 0.94, "Si": 0.06}, "r²SCAN": {"N": 0.95, "Si": 0.05}, "PBEsol": {"N": 0.92, "Si": 0.08}}, "isotopes": {"¹⁴N": {"I": "1", "γ/2π_MHz/T": 3.078, "Q_barn": 0.02044, "natural_abundance_percent": 99.632, "tests_on_radicals": {"with s-like spin": {"all_electron_a_in_HSE06_MHz": 127, "VASP's_error_percent": {"HSE06": 2, "r²SCAN": 13, "PBEsol": 5}}, "with pure p spin": {"all_electron_a_in_HSE06_MHz": 26.2, "VASP's_error_percent": {"HSE06": 6, "r²SCAN": 67, "PBEsol": 22}}, "VASP's_error_in_b_in_HSE06_percent": 3}}, "²⁹Si": {"I": "1/2", "γ/2π_MHz/T": -8.465, "natural_abundance_percent": 4.6832, "tests_on_radicals": {"with s-like spin": {"all_electron_a_in_HSE06_MHz": -416, "VASP's_error_percent": {"HSE06": 1, "r²SCAN": -5, "PBEsol": 2}}, "with pure p spin": {"all_electron_a_in_HSE06_MHz": -145, "VASP's_error_percent": {"HSE06": 3, "r²SCAN": -15, "PBEsol": 8}}, "VASP's_error_in_b_in_HSE06_percent": -1}}}, "about_the_shells": "No symmetry was imposed on the runs. The approximate point group has those of the crystal's operations that keep the nearby atoms within 0.07 Å (0.2 Å in a flexible network, if its bonds match), and the main spins and their couplings within 15%, in HSE06 or on a mesh if one was run. Spins and tensors are averaged over it, since the supercell and its k-point often have less symmetry than the defect. Where they split like nuclei by more than that, the group found is too low. A shell is the nuclei of one element that lie about as far from the defect's middle and whose principal values match within about 5% of the largest, by symmetry or by chance. Its values are their mean, and its place, neighbours and axis are those of one of them. Only the defect's own atoms, those with the most spin and the most strongly coupled are given, and none that lies nearly as close to the defect's image in the next cell. The values are for one frozen structure, whose spin can be gathered on fewer atoms than ESR finds. A real centre that hops or tunnels between like distortions shows their average, and one on another of the host's sites may differ.", "approximate_point_group": "Cs", "shells": [{"nucleus": "¹⁴N", "count": 1, "role": "the defect's own and the one with the most spin in HSE06", "place_Å": "-0.27 0.60 0.00", "neighbours": "1 N at 1.31 Å and 2 Si at 1.68 to 1.83 Å", "spin_on_each_atom": {"HSE06": 0.459, "DD-PBE0": 0.459, "r²SCAN": 0.453, "PBEsol": 0.424}, "spin_in_its_sphere_in_HSE06": {"s": 0.01, "p": 0.292}, "isotropic_a_MHz": {"HSE06": 13.8, "DD-PBE0": 13.5, "r²SCAN": 24.3, "PBEsol": 6.61}, "core's_part_of_a_in_HSE06_MHz": -23.4, "axial_b_MHz": {"HSE06": 24.1, "DD-PBE0": 24.1, "r²SCAN": 24.2, "PBEsol": 21.5}, "principal_values_in_HSE06_MHz": [62.0, -10.6, -10.1], "axis_of_b_in_HSE06": "0.00 0.00 1.00", "quadrupole_coupling_eQVzz/h_MHz": {"HSE06": -3.7, "DD-PBE0": -3.7, "r²SCAN": -3.7, "PBEsol": -3.5}, "η_in_HSE06": 0.72}, {"nucleus": "¹⁴N", "count": 1, "role": "the defect's own", "place_Å": "0.27 -0.60 0.00", "from_the_nearest_atom_with_the_most_spin_Å": 1.31, "neighbours": "1 N at 1.31 Å and 2 Si at 1.70 to 1.75 Å", "spin_on_each_atom": {"HSE06": 0.382, "DD-PBE0": 0.382, "r²SCAN": 0.377, "PBEsol": 0.357}, "spin_in_its_sphere_in_HSE06": {"s": 0.009, "p": 0.25}, "isotropic_a_MHz": {"HSE06": 12.8, "DD-PBE0": 12.5, "r²SCAN": 21.7, "PBEsol": 6.28}, "core's_part_of_a_in_HSE06_MHz": -20.3, "axial_b_MHz": {"HSE06": 20.9, "DD-PBE0": 20.9, "r²SCAN": 21.0, "PBEsol": 18.9}, "principal_values_in_HSE06_MHz": [54.7, -8.36, -7.87], "axis_of_b_in_HSE06": "0.00 0.00 1.00", "quadrupole_coupling_eQVzz/h_MHz": {"HSE06": 2.84, "DD-PBE0": 2.85, "r²SCAN": 2.93, "PBEsol": 2.7}, "η_in_HSE06": 0.91}, {"nucleus": "²⁹Si", "count": 1, "place_Å": "0.40 2.14 0.00", "from_the_nearest_atom_with_the_most_spin_Å": 1.68, "neighbours": "4 N at 1.68 to 1.71 Å", "spin_on_each_atom": {"HSE06": 0.025, "DD-PBE0": 0.025, "r²SCAN": 0.023, "PBEsol": 0.029}, "spin_in_its_sphere_in_HSE06": {"s": -0.002, "p": -0.001, "d": 0.015}, "isotropic_a_MHz": {"HSE06": 17.6, "DD-PBE0": 17.5, "r²SCAN": 18.5, "PBEsol": 12.6}, "axial_b_MHz": {"HSE06": -1.13, "DD-PBE0": -1.13, "r²SCAN": -1.16, "PBEsol": -1.3}, "principal_values_in_HSE06_MHz": [19.8, 17.7, 15.4]}, {"nucleus": "²⁹Si", "count": 1, "place_Å": "1.84 -1.25 0.00", "from_the_nearest_atom_with_the_most_spin_Å": 2.81, "neighbours": "4 N at 1.70 to 1.71 Å", "spin_on_each_atom": {"HSE06": 0.008, "DD-PBE0": 0.008, "r²SCAN": 0.006, "PBEsol": 0.01}, "spin_in_its_sphere_in_HSE06": {"s": -0.002, "p": -0.004, "d": 0.007}, "isotropic_a_MHz": {"HSE06": 18.4, "DD-PBE0": 18.3, "r²SCAN": 19.7, "PBEsol": 14.6}, "axial_b_MHz": {"HSE06": 0.29, "DD-PBE0": 0.29, "r²SCAN": 0.27, "PBEsol": 0.4}, "principal_values_in_HSE06_MHz": [19.0, 18.3, 17.9], "axis_of_b_in_HSE06": "0.64 0.77 0.00"}, {"nucleus": "²⁹Si", "count": 1, "place_Å": "-1.46 -0.79 0.00", "from_the_nearest_atom_with_the_most_spin_Å": 1.83, "neighbours": "5 N at 1.74 to 1.83 Å", "spin_on_each_atom": {"HSE06": -0.001, "DD-PBE0": -0.001, "r²SCAN": -0.001, "PBEsol": 0.004}, "spin_in_its_sphere_in_HSE06": {"s": -0.001, "p": -0.004, "d": -0.002}, "isotropic_a_MHz": {"HSE06": 10.6, "DD-PBE0": 10.6, "r²SCAN": 10.1, "PBEsol": 9.48}, "axial_b_MHz": {"HSE06": 0.83, "DD-PBE0": 0.83, "r²SCAN": 0.91, "PBEsol": 0.96}, "principal_values_in_HSE06_MHz": [12.3, 9.97, 9.61], "axis_of_b_in_HSE06": "-0.40 0.92 0.00"}, {"nucleus": "¹⁴N", "count": 2, "place_Å": "1.79 -2.09 -1.49", "from_the_nearest_atom_with_the_most_spin_Å": 3.7, "neighbours": "3 Si at 1.71 to 1.74 Å", "spin_on_each_atom": {"HSE06": 0.021, "DD-PBE0": 0.021, "r²SCAN": 0.024, "PBEsol": 0.027}, "spin_in_its_sphere_in_HSE06": {"s": 0.002, "p": 0.014}, "isotropic_a_MHz": {"HSE06": 5.21, "DD-PBE0": 5.21, "r²SCAN": 5.84, "PBEsol": 5.25}, "core's_part_of_a_in_HSE06_MHz": -1.03, "axial_b_MHz": {"HSE06": 1.25, "DD-PBE0": 1.24, "r²SCAN": 1.4, "PBEsol": 1.47}, "principal_values_in_HSE06_MHz": [7.71, 3.99, 3.93], "axis_of_b_in_HSE06": "0.74 -0.51 -0.44", "quadrupole_coupling_eQVzz/h_MHz": {"HSE06": -2.32, "DD-PBE0": -2.32, "r²SCAN": -2.22, "PBEsol": -2.12}, "η_in_HSE06": 0.25}, {"nucleus": "²⁹Si", "count": 2, "place_Å": "2.69 3.26 1.47", "from_the_nearest_atom_with_the_most_spin_Å": 4.25, "neighbours": "4 N at 1.72 to 1.74 Å", "spin_on_each_atom": {"HSE06": 0.003, "DD-PBE0": 0.003, "r²SCAN": 0.003, "PBEsol": 0.003}, "spin_in_its_sphere_in_HSE06": {"s": 0.001, "p": 0.002}, "isotropic_a_MHz": {"HSE06": -5.98, "DD-PBE0": -5.98, "r²SCAN": -6.97, "PBEsol": -7.82}, "axial_b_MHz": {"HSE06": -0.71, "DD-PBE0": -0.71, "r²SCAN": -0.77, "PBEsol": -0.82}, "principal_values_in_HSE06_MHz": [-7.4, -5.3, -5.24], "axis_of_b_in_HSE06": "0.82 0.57 -0.04"}, {"nucleus": "¹⁴N", "count": 2, "place_Å": "1.25 2.31 -1.47", "from_the_nearest_atom_with_the_most_spin_Å": 2.73, "neighbours": "3 Si at 1.71 to 1.74 Å", "spin_on_each_atom": {"HSE06": 0.013, "DD-PBE0": 0.013, "r²SCAN": 0.014, "PBEsol": 0.015}, "spin_in_its_sphere_in_HSE06": {"s": 0.002, "p": 0.007}, "isotropic_a_MHz": {"HSE06": 5.2, "DD-PBE0": 5.2, "r²SCAN": 5.69, "PBEsol": 5.86}, "core's_part_of_a_in_HSE06_MHz": -0.48, "axial_b_MHz": {"HSE06": 0.76, "DD-PBE0": 0.76, "r²SCAN": 0.82, "PBEsol": 0.83}, "principal_values_in_HSE06_MHz": [6.72, 4.48, 4.41], "axis_of_b_in_HSE06": "0.60 0.65 -0.46", "quadrupole_coupling_eQVzz/h_MHz": {"HSE06": -2.17, "DD-PBE0": -2.17, "r²SCAN": -2.08, "PBEsol": -2.01}, "η_in_HSE06": 0.28}], "agreement_between_methods": {"about": "Each is against HSE06. The overlap is 1 − Σ|s − s′|/Σ(|s| + |s′|) over all atoms, and is 1 where their spins are the same. The counts and the mean are over the shells above that have a principal value of 5 MHz or more in HSE06, and the mean is of the changes' sizes, in the principal value whose axis lies nearest to that of HSE06's largest. DD-PBE0 has nearly HSE06's share of exact exchange in this host, so their agreement is little test.", "DD-PBE0": {"overlap_of_the_atoms'_spins": 1.0, "shells_with_the_same_sign_of_a": "8 of 8", "same_strongest_shell": true, "mean_change_in_the_largest_principal_value_percent": 0}, "r²SCAN": {"overlap_of_the_atoms'_spins": 0.98, "shells_with_the_same_sign_of_a": "8 of 8", "same_strongest_shell": true, "mean_change_in_the_largest_principal_value_percent": 11}, "PBEsol": {"overlap_of_the_atoms'_spins": 0.94, "shells_with_the_same_sign_of_a": "8 of 8", "same_strongest_shell": true, "mean_change_in_the_largest_principal_value_percent": 17}}, "host_crystal": {"space_group": "P6_3/m", "primitive_cell_Å": ["0.0000 0.0000 -2.9061", "3.8027 -6.5865 0.0000", "-7.6055 0.0000 0.0000"], "supercell_matrix": [[0, 2, 1], [0, 1, -1], [-4, -1, 0]], "nearest_image_Å": 13.2}, "run_times": ["a rough start in PBEsol or PBEsol+U, an HSE06 relaxation, and the couplings in HSE06 and then in the three other methods, in VASP (169 atoms): 5,910 s on 16 vCPUs (AMD EPYC)."]}